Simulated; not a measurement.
{"formula": "Li2Mg2(SO4)3", "space_group": "Pbcn", "property": "relaxed structure and formation energy", "method": {"name": "r²SCAN", "program": "dft", "known_error": "On oxides and halides in our tests, it missed measured formation enthalpies by 0.07 eV per atom and volumes by 1% on average. Its competing phases and elements may have used any of our builds. Put on one zero, their energies agreed within 0.13 meV per atom in nine of ten, but about one magnetic run in fifty ended in another state."}, "notes": ["A learned potential took the relaxation's first steps, and DFT finished it. No distortion of lower symmetry was looked for, except any that an order of spins or orbitals brings, so the crystal may be unstable against one.", "The hull is built from a list of measured and predicted phases of these elements, in the same method. Most of those were relaxed by a learned potential and then loosely by DFT, which in a few left the potential's cell as it was.", "A label such as S1 counts that element's sites, in the structure's order.", "The formation energy is relative to bcc Li, hcp Mg, orthorhombic S₈ and O₂ molecules.", "Our list of phases has no other structure of this formula, so none was compared.", "The gap in r²SCAN is typically 20 to 30% too narrow, by our tests."], "values": {"formation_energy_eV_per_atom": -2.098, "energy_above_hull_meV_per_atom": 0, "cohesive_energy_eV_per_atom": 4.71, "band_gap_eV": 6.53, "gap_is_direct": true, "least_direct_gap_eV": 6.53, "density_g_per_cm3": 2.57, "volume_Å3_per_atom": 11.91, "magnetic_order": "none", "dimensions_of_bonding": 3, "is_polar": false, "nearest_neighbours_Å": {"S–O": 1.46, "Li–O": 1.92, "Mg–O": 2.0}, "neighbours": {"Li": "4 O (1 at 1.92, 1 at 1.94 and 2 at 1.96 Å) [LiO₄, with angles of 86 to 138°]", "Mg": "6 O at 2.00 to 2.15 Å [MgO₆ octahedron, angles 79 to 97°]", "S1 and S2": "4 O at 1.46 to 1.49 Å", "O1 and O2": "1 S at 1.46 Å and 1 Mg at 2.00 to 2.01 Å", "O3, O4, O5 and O6": "1 S at 1.48 to 1.49 Å, 1 Li at 1.92 to 1.96 Å and 1 Mg at 2.04 to 2.15 Å"}, "shortest_distances_of_other_pairs_Å": {"Li–Mg": 2.92}, "lowest_mixture_of_other_formulas": [{"formula": "MgSO4", "space_group": "Cmcm", "share_of_atoms": 0.632, "formation_energy_eV_per_atom": -2.123, "structure_is_from": "the Materials Project"}, {"formula": "Li2SO4", "space_group": "P2_1/c", "share_of_atoms": 0.368, "formation_energy_eV_per_atom": -2.043, "structure_is_from": "the Materials Project"}], "energy_above_that_mixture_meV_per_atom": -5}, "measured": ["Measured at an unlisted temperature: a = 12.165 Å, b = 8.538 Å and c = 8.689 Å (Acta Crystallographica C 44, 1887, 1988; COD 2020217). The relaxed volume is 0.3% larger. In the measured cell, the relaxed fractional coordinates put every atom within 0.03 Å of its measured place.", "Measured: volume 11.87 Å³/atom (diffraction)."], "structure": {"cell": {"a": 12.143, "b": 8.56, "c": 8.707}, "sites": [["Li", "8d", 0.1808, 0.2146, 0.2233], ["Mg", "8d", 0.1106, 0.2542, 0.5417], ["S", "4c", 0, 0.4528, 0.25], ["S", "8d", 0.1484, 0.1049, 0.8953], ["O", "8d", 0.0353, 0.1483, 0.9305], ["O", "8d", 0.0629, 0.4535, 0.6412], ["O", "8d", 0.0786, 0.3491, 0.332], ["O", "8d", 0.16, 0.0672, 0.3925], ["O", "8d", 0.1819, 0.1671, 0.7432], ["O", "8d", 0.2226, 0.1697, 0.015]], "relaxed_in": "r²SCAN", "before_relaxation": {"source": "a measured one from the Crystallography Open Database", "space_group": "Pbcn", "cell": {"a": 12.165, "b": 8.538, "c": 8.689}, "sites": [["Li", "8d", 0.1791, 0.2146, 0.2209], ["Mg", "8d", 0.1093, 0.2541, 0.542], ["S", "4c", 0, 0.4528, 0.25], ["S", "8d", 0.1489, 0.1052, 0.8952], ["O", "8d", 0.037, 0.1499, 0.9315], ["O", "8d", 0.0635, 0.4537, 0.6427], ["O", "8d", 0.0774, 0.3496, 0.3329], ["O", "8d", 0.1591, 0.0667, 0.3928], ["O", "8d", 0.1817, 0.1664, 0.743], ["O", "8d", 0.2237, 0.1692, 0.014]]}}, "notes_on_the_results": {"notes": ["Through its 4 O, Li shares edges with 2 Mg, and corners with 4 S. Through its 6 O, Mg shares edges with 2 Li, and corners with 6 S. Through its 4 O, S1 shares corners with 2 Li and 4 Mg. Through its 4 O, S2 shares corners with 3 Li and 4 Mg.", "The relaxed crystal is itself among the listed phases, one from the Materials Project, and the Materials Project or the COD lists a sample in its space group.", "No moments survive from a start with parallel spins.", "The band gap is direct, at Γ."]}, "run_times": {"relaxation_and_ground_state": ["The learned potential PET-MAD, first guess at the structure, which DFT may not use (76 atoms): 41 s on 4 vCPUs (AMD EPYC).", "r²SCAN single point, 2 runs (76 atoms): 21 s (54 k-points) and 25 s (18 k-points, spin-polarised) on 16 vCPUs (AMD EPYC).", "r²SCAN relaxation (76 atoms, 18 k-points, 5 steps): 26 s on 16 vCPUs (AMD EPYC).", "r²SCAN single point with band energies, 2 runs (76 atoms, 18 k-points): 17 s (bands at 4 k-points) and 43 s (bands at 47 k-points) on 16 vCPUs (AMD EPYC).", "Together these used 38 vCPU-minutes."]}}